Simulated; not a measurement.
{"material": "amorphous W₅₅B₄₀Ta₅", "nominal_atomic_percent": {"B": 40.0, "Ta": 5.0, "W": 55.0}, "how_its_cells_were_made": "The learned potential PET-MAD-S 1.6 cooled 6 melts of about 100 atoms (starting temperature 4500 K) at 120 K/ps, with its pressure corrected to DFT's, to 45% of their starting temperature, and then to 300 K in a few ps. VASP, in r²SCAN at one k-point, without spin, then relaxed each glass's atoms and volume at 0 K. So fast a quench leaves more disorder than a real glass has, and the composition may really crystallise or unmix.", "cell": "Number 2 of 5. One cell's values scatter about the glass's.", "atoms_in_the_cell": {"B": 41, "Ta": 5, "W": 56}, "structure": {"method": "A learned potential's quench, relaxed in r²SCAN by VASP.", "cubic_cell_side_angstrom": 10.769, "positions_angstrom": {"B": [[7.67, 6.68, 0.28], [0.29, 7.5, 8.97], [2.0, 8.63, 5.28], [10.52, 7.92, 3.52], [5.89, 1.68, 8.6], [7.59, 8.92, 7.84], [3.58, 1.96, 1.98], [8.06, 5.35, 6.98], [5.43, 3.83, 3.86], [10.38, 1.87, 8.08], [2.3, 4.0, 8.02], [6.74, 1.92, 7.07], [7.15, 1.81, 9.91], [1.9, 9.26, 6.82], [3.4, 10.27, 7.36], [3.36, 2.22, 0.22], [4.44, 9.48, 8.49], [2.62, 4.93, 3.25], [10.25, 6.13, 3.3], [8.87, 4.79, 3.61], [4.75, 3.9, 5.64], [5.92, 10.41, 1.23], [0.21, 4.14, 10.49], [3.31, 8.66, 4.21], [6.44, 8.06, 10.28], [3.18, 5.51, 0.65], [0.07, 10.61, 1.49], [2.98, 7.2, 10.76], [2.75, 9.44, 1.56], [8.37, 4.57, 8.59], [0.12, 3.13, 5.74], [5.42, 5.3, 9.16], [1.63, 2.09, 5.76], [9.44, 9.58, 7.7], [8.66, 1.31, 2.52], [1.72, 10.6, 9.74], [6.37, 6.64, 4.21], [7.54, 9.26, 3.72], [7.86, 1.14, 5.9], [9.62, 9.49, 0.93], [5.45, 7.16, 2.73]], "Ta": [[7.07, 5.62, 2.34], [2.82, 0.09, 5.23], [5.69, 10.57, 6.89], [1.91, 3.55, 1.33], [6.95, 4.18, 10.54]], "W": [[3.87, 8.17, 6.41], [6.81, 0.39, 3.15], [3.95, 5.41, 7.22], [8.03, 9.67, 5.8], [2.01, 4.39, 5.78], [9.14, 2.53, 4.22], [1.82, 5.69, 9.56], [1.41, 9.44, 3.18], [1.1, 6.21, 1.52], [0.01, 4.34, 7.99], [3.74, 0.71, 9.29], [7.09, 2.96, 2.51], [3.34, 7.49, 2.26], [8.14, 0.45, 0.62], [10.29, 0.83, 5.92], [10.39, 0.14, 9.91], [4.61, 7.33, 8.85], [7.01, 8.54, 1.69], [6.49, 7.12, 6.37], [6.21, 3.98, 7.57], [9.18, 2.81, 9.76], [4.15, 10.69, 2.8], [9.53, 4.62, 1.47], [1.59, 6.73, 4.25], [0.95, 8.63, 0.28], [9.99, 5.35, 5.55], [9.39, 7.34, 7.29], [9.74, 5.99, 9.95], [5.28, 6.41, 0.46], [3.93, 3.83, 9.65], [4.55, 4.05, 1.82], [3.59, 2.3, 7.13], [8.73, 8.7, 9.81], [9.39, 7.41, 1.58], [4.31, 9.21, 0.16], [5.48, 1.7, 0.66], [6.32, 10.26, 9.65], [4.39, 5.78, 4.39], [3.32, 2.81, 4.06], [1.04, 1.31, 3.42], [10.64, 8.95, 5.56], [8.74, 3.04, 6.85], [0.46, 4.11, 3.51], [1.32, 6.97, 7.0], [2.32, 8.68, 8.87], [5.79, 1.93, 5.04], [7.17, 4.71, 5.02], [10.31, 2.13, 1.29], [5.52, 8.73, 4.35], [1.38, 0.46, 7.66], [8.44, 7.37, 4.27], [2.06, 0.59, 0.92], [8.21, 0.61, 8.2], [9.46, 10.01, 3.15], [1.44, 2.46, 9.51], [7.19, 6.52, 8.83]]}}, "density": {"method": "The volume that VASP's r²SCAN gave after the learned potential's quench.", "known_error": "Against 31 measured amorphous metals it was 3% high on average, and its root-mean-square error in a change was 9%.", "g_per_cm3": 15.5}, "resistivity": {"method": "Calculated by the Kubo–Greenwood formula, in r²SCAN without spin, by our plane-wave PAW DFT code, at 500 eV on a shifted 3×3×3 mesh. The formula's delta function is broadened to a half-width of 0.1 eV at 1/e of its height. The conductivity is averaged over the axes. The structure is VASP's relaxed one, with no thermal motion, so the temperature enters only by the Fermi function. Spin–orbit coupling, localisation beyond the cell, and a real sample's impurities, voids and surfaces are left out.", "known_error": "It narrowly missed our bar on 93 measured amorphous metals with under 40% of Mn, Fe and Co. It was about 10% low on average, and the root-mean-square error of the logarithm was 26% (32% among films), against 53% for one constant. By a split made afterwards, the 71 that are based on transition metals give 21% against 28%, with 83% of clearly different pairs in the right order, where our bar is 85%. All ten that measure over 300 µΩ cm came out at 0.4 to 0.7 of that. Only one of the 93 held nitrogen, and none was a boride or phosphide of an early transition metal.", "at_300_k_microohm_cm": 169.0, "at_other_broadenings_microohm_cm": {"0.05 eV": 184.0, "0.2 eV": 166.0, "0.4 eV": 160.0}, "notes_on_the_results": {"cautions": ["Among the checked alloys that were calculated at 100 to 200 µΩ cm, one constant did as well as this method (22%), so a small difference from another such alloy may not be real."]}}, "density_of_states": {"method": "Our sums over the same levels, in r²SCAN without spin, by our plane-wave PAW DFT code, each broadened by exp(−x²/s²) with s = 0.15 eV, and counting both spins.", "known_error": "It wasn't checked against measurements. A measured Sommerfeld coefficient is larger than the bare one, by the electrons' coupling to vibrations and spins.", "at_the_fermi_level_per_ev_and_atom": 0.38}, "run_times": ["r²SCAN ground state and Kubo–Greenwood sums in our DFT code (102 atoms): 136 s on 16 vCPUs (AMD EPYC)."]}